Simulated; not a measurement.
{"formula": "HfTi3C2", "space_group": "P-3m1", "property": "plasma frequency and Fermi velocity", "method": {"name": "r²SCAN", "program": "The DFT code and BoltzTraP2 26.3.1", "known_error": "In our tests on 28 metals, its plasma frequencies missed the measured ones by 13% in the median and were mostly too high, most of all in the magnets Fe and FeSn, at 1.7 and 2.6 times the measured."}, "notes": ["BoltzTraP2 interpolated the bands from 422 irreducible k-points. The sums over the Fermi surface are at 300 K, without spin–orbit coupling. The plasma frequency is Drude's, unscreened. All electrons are taken to have one mean free path λ, which isn't calculated. Correlations that make electrons heavier are left out."], "values": {"plasma_frequency_eV": 2.94, "rms_fermi_velocity_1e5_m_per_s": 2.77, "resistivity_times_mean_free_path_1e-16_ohm_m2": 16.8, "lowest_plasma_frequency_eV": 2.29, "highest_plasma_frequency_eV": 3.22, "resistivity_times_mean_free_path_along_best_axis_1e-16_ohm_m2": 14.0, "resistivity_times_mean_free_path_along_worst_axis_1e-16_ohm_m2": 28.2}, "structure": {"cell": {"a": 6.227, "c": 5.04}, "sites": [["Hf", "2d", "1/3", "2/3", 0.2615], ["Ti", "6i", 0.1668, 0.8332, 0.774], ["C", "1a", 0, 0, 0], ["C", "3e", 0.5, 0, 0]], "relaxed_in": "r²SCAN", "starting_structure": "a calculated one from the Alexandria database"}, "ground_state": {"method": "r²SCAN", "program": "dft", "energy_above_hull_meV_per_atom": 67, "magnetic_order": "none"}, "notes_on_the_results": {"notes": ["The plasma frequency is 3.22 eV in the ab plane and 2.29 along c, with a root mean square of 2.94. On their own k-mesh, these sums have 0.61 states per eV and atom at the Fermi level.", "The resistivity times λ is 14.0 × 10⁻¹⁶ Ω m² in the ab plane and 28.2 along c, with a harmonic mean of 16.8."]}, "run_times": {"this_property": ["r²SCAN single point with band energies, 5 runs (12 atoms, 384 k-points): from 7 s (bands at 70 k-points) to 28 s (bands at 422 k-points) on 16 vCPUs (AMD EPYC), summing to 83 s.", "BoltzTraP2, band interpolation and Boltzmann transport, 3 runs (12 atoms): from 3 s (8 bands, 70 irreducible k-points) to 5 s (9 bands, 422 irreducible k-points) on 4 vCPUs (AMD EPYC), summing to 12 s.", "Together these used 23 vCPU-minutes."]}}